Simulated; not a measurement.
{"formula": "Ca5Ir19P12", "space_group": "P-62m", "property": "relaxed structure and formation energy", "method": {"name": "r²SCAN", "program": "our DFT code", "known_error": "On compounds other than oxides and halides in our tests, it missed measured formation enthalpies by 0.06 eV per atom and volumes by 1.6% on average. Its competing phases and elements may have used any of our builds. Put on one zero, their energies agreed within 0.13 meV per atom in nine of ten, but about one magnetic run in fifty ended in another state."}, "notes": ["A learned potential took the relaxation's first steps, and DFT finished it. No distortion of lower symmetry was looked for, except any that an order of spins or orbitals brings, so the crystal may be unstable against one.", "The values with spin–orbit coupling rest on a further run, with no atom moved. All the others leave it out. In our tests on six compounds, our DFT code and VASP differed by 0.01 eV per atom on average in the coupling's effect on the formation energy.", "The hull is built from a list of measured and predicted phases of these elements, in the same method. Most of those were relaxed by a learned potential and then loosely by DFT, which in a few left the potential's cell as it was.", "In our tests the cohesive energies of 22 transition metals missed by 0.4 eV per atom on average, and a compound carries its elements' errors in proportion.", "The states at the Fermi level are averaged over about 0.1 eV.", "A label such as Ca1 counts that element's sites, in the structure's order.", "The formation energy is relative to fcc Ca, fcc Ir and black P (measured enthalpies usually start from red P or else from white P, which lies higher).", "Our list of phases has no other structure of this formula, so none was compared."], "values": {"formation_energy_eV_per_atom": -0.801, "energy_above_hull_meV_per_atom": 0, "cohesive_energy_eV_per_atom": 5.98, "band_gap_eV": 0.0, "states_at_fermi_level_per_eV_per_atom": 0.34, "unenhanced_sommerfeld_coefficient_mJ_per_K2_per_mol_of_atoms": 0.81, "density_g_per_cm3": 12.88, "volume_Å3_per_atom": 15.12, "magnetic_order": "none", "formation_energy_with_spin_orbit_eV_per_atom": -0.773, "band_gap_with_spin_orbit_eV": 0.0, "states_at_fermi_level_with_spin_orbit_per_eV_per_atom": 0.28, "dimensions_of_bonding": 3, "is_polar": false, "nearest_neighbours_Å": {"Ir–P": 2.26, "Ca–P": 2.94}, "neighbours": {"Ca1": "6 P at 2.94 Å [CaP₆ trigonal prism]", "Ca2": "6 P (2 at 2.97 and 4 at 3.02 Å) and 2 Ir at 3.03 Å [CaP₆ trigonal prism]", "Ir1": "3 P at 2.27 Å [IrP₃ trigonal plane]", "Ir2": "5 P (1 at 2.27 and 4 at 2.86 Å) and 8 Ir (4 at 2.81, 2 at 2.94 and 2 at 2.96 Å)", "Ir3": "4 P (2 at 2.35 and 2 at 2.39 Å) and 6 Ir (4 at 2.80 and 2 at 2.96 Å) [IrP₄ tetrahedron]", "Ir4": "4 P (1 at 2.37, 1 at 2.39 and 2 at 2.42 Å) and 5 Ir (2 at 2.80, 2 at 2.81 and 1 at 2.94 Å) [IrP₄ tetrahedron]", "Ir5": "4 P (1 at 2.26, 1 at 2.32 and 2 at 2.59 Å) and 5 Ir (4 at 2.81 and 1 at 2.85 Å) [IrP₄ tetrahedron, uneven bonds, angles 100 to 116°]", "P1": "7 Ir (1 at 2.27, 2 at 2.37 and 4 at 2.59 Å) and 2 Ca at 2.97 Å", "P2": "5 Ir (1 at 2.27 and 4 at 2.39 Å) and 4 Ca at 3.02 Å", "P3": "7 Ir (5 at 2.26 to 2.42 and 2 at 2.86 Å) and 2 Ca at 2.94 Å"}, "shortest_distances_of_other_pairs_Å": {"Ca–Ca": 3.97}, "lowest_mixture_of_other_formulas": [{"formula": "CaIr2P2", "space_group": "P3_221", "share_of_atoms": 0.694, "formation_energy_eV_per_atom": -1.026, "structure_is_from": "the Materials Project"}, {"formula": "Ir2P", "space_group": "Fm-3m", "share_of_atoms": 0.167, "formation_energy_eV_per_atom": -0.475, "structure_is_from": "the Materials Project"}, {"formula": "Ir", "share_of_atoms": 0.139}], "energy_above_that_mixture_meV_per_atom": -10}, "measured": ["Measured at an unlisted temperature: a = 12.577 Å and c = 3.954 Å (Wurth et al., Zeitschrift für anorganische und allgemeine Chemie 628, 661, 2002; COD 1536718). The relaxed volume is 0.5% larger. In the measured cell, the relaxed fractional coordinates put every atom within 0.03 Å of its measured place.", "Measured: volume 15.05 Å³/atom (diffraction)."], "structure": {"cell": {"a": 12.587, "c": 3.968}, "sites": [["Ca", "2c", "1/3", "2/3", 0], ["Ca", "3g", 0.1823, 0, 0.5], ["Ir", "1a", 0, 0, 0], ["Ir", "3f", 0.5383, 0, 0], ["Ir", "3g", 0.7132, 0, 0.5], ["Ir", "6j", 0.1808, 0.8024, 0], ["Ir", "6k", 0.1306, 0.4924, 0.5], ["P", "3f", 0.358, 0, 0], ["P", "3f", 0.8196, 0, 0], ["P", "6k", 0.1734, 0.6892, 0.5]], "relaxed_in": "r²SCAN", "before_relaxation": {"source": "a measured one from the Crystallography Open Database", "space_group": "P-62m", "cell": {"a": 12.577, "c": 3.954}, "sites": [["Ca", "2c", "1/3", "2/3", 0], ["Ca", "3g", 0.1834, 0, 0.5], ["Ir", "1a", 0, 0, 0], ["Ir", "3f", 0.5402, 0, 0], ["Ir", "3g", 0.7115, 0, 0.5], ["Ir", "6j", 0.1805, 0.8028, 0], ["Ir", "6k", 0.1303, 0.4909, 0.5], ["P", "3f", 0.3578, 0, 0], ["P", "3f", 0.82, 0, 0], ["P", "6k", 0.1738, 0.688, 0.5]]}}, "notes_on_the_results": {"notes": ["Through its 6 P, Ca1 shares faces with 2 Ca, edges with 12 Ir, and corners with 18 Ir. Through its 6 P, Ca2 shares faces with 2 Ca, edges with 2 Ca and 10 Ir, and corners with 4 Ca (Ca–P–Ca 136°) and 14 Ir. Through its 3 to 5 P, each Ir shares edges with 2 to 6 Ca and 0 to 10 Ir, and corners with 0 to 8 Ca and 8 to 14 Ir (Ir–P–Ir 100 to 141°).", "The relaxed crystal is itself among the listed phases, one from the Materials Project, and the Materials Project or the COD lists a sample in its space group.", "No lower state came from starting with parallel or opposed spins."]}, "run_times": {"relaxation_and_ground_state": ["The learned potential PET-MAD, first guess at the structure, which DFT may not use (36 atoms): 13 s on 4 vCPUs (AMD EPYC).", "Our DFT code, r²SCAN single point, 2 runs (36 atoms): 1.9 min (81 k-points, light settings) and 3.2 min (24 k-points, spin-polarised) on 4 vCPUs (AMD EPYC).", "Our DFT code, r²SCAN single point, 8 runs: from 23 s (36 atoms, 90 k-points, light settings) to 2.5 min (72 atoms, 45 k-points, spin-polarised, light settings) on 16 vCPUs (AMD EPYC), summing to 8.8 min.", "Our DFT code, r²SCAN relaxation (36 atoms, 90 k-points, 6 steps): 61 s on 16 vCPUs (AMD EPYC).", "Our DFT code, r²SCAN single point with band energies (36 atoms, 160 k-points, bands at 76 k-points): 1.7 min on 16 vCPUs (AMD EPYC).", "Our DFT code, r²SCAN single point with density of states (36 atoms, 72 k-points, 576-point k-mesh for the density of states): 66 s on 16 vCPUs (AMD EPYC).", "Our DFT code, r²SCAN+SOC single point with density of states (36 atoms, 72 k-points, 576-point k-mesh for the density of states): 3.9 min on 16 vCPUs (AMD EPYC).", "Together these used 4.7 vCPU-hours."]}}